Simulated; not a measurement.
{"series": "Cu adatoms on metals' hcp (10-10) faces", "what_changes": "the substrate's metal", "about": "These values are gathered from the members' own records, and the series may have further members that aren't given here. A pair of members is compared in the methods that have both. The methods disagree on it if two put it in opposite orders, each by more than any stated margin, and it's otherwise too close to tell if one is within that margin. Signs are counted likewise. A percentage is null where the mean size is within the margin. Agreement between methods doesn't show that they're right.", "quantities": [{"quantity": "barrier for hopping, in the easiest direction, in eV", "methods_and_checks": ["Plane-wave PAW in the DFT code. Sites and paths were searched on a learned potential that was corrected to each member's first method, and were converged in every semilocal one, while any hybrid's values are single points. A barrier for hopping is the highest saddle on the lowest route that was found from the adatom's lowest site to a copy of it, less that site's energy. On flat faces, mostly of metals, r²SCAN+rVV10's barriers have a median error of 26% against 87 measurements, which misses our mark of 20%."], "members": [{"member": "Co(10-10)", "RPBE": 0.108, "r²SCAN+rVV10": 0.056}, {"member": "Ru(10-10)", "note": "Its own record lists a doubt.", "PBEsol": 0.299, "r²SCAN+rVV10": 0.278, "RPBE": 0.25}], "agreement": {"margin": 0.02, "r²SCAN+rVV10 against RPBE": {"on_each_member's_sign": {"agree": 2, "disagree": 0}, "on_each_pair's_order": {"agree": 1, "disagree": 0}, "mean_difference": -0.012, "mean_absolute_difference_as_percent_of_the_mean_size": 22.3, "mean_absolute_difference_in_changes_between_members_as_percent_of_their_mean_size": 56.3}}}, {"quantity": "barrier for hopping, in any other direction, in eV", "methods_and_checks": ["Plane-wave PAW in the DFT code. Sites and paths were searched on a learned potential that was corrected to each member's first method, and were converged in every semilocal one, while any hybrid's values are single points. A barrier for hopping is the highest saddle on the lowest route that was found from the adatom's lowest site to a copy of it, less that site's energy. On flat faces, mostly of metals, r²SCAN+rVV10's barriers have a median error of 26% against 87 measurements, which misses our mark of 20%."], "members": [{"member": "Co(10-10)", "RPBE": 0.679, "r²SCAN+rVV10": 0.791}, {"member": "Ru(10-10)", "note": "Its own record lists a doubt.", "PBEsol": 0.846, "r²SCAN+rVV10": 0.856, "RPBE": 0.65}], "agreement": {"margin": 0.02, "r²SCAN+rVV10 against RPBE": {"on_each_member's_sign": {"agree": 2, "disagree": 0}, "on_each_pair's_order": {"agree": 0, "disagree": 1}, "mean_difference": 0.159, "mean_absolute_difference_as_percent_of_the_mean_size": 23.9, "mean_absolute_difference_in_changes_between_members_as_percent_of_their_mean_size": 324.1}}}, {"quantity": "adsorption energy, in eV", "methods_and_checks": ["Plane-wave PAW in the DFT code. Sites and paths were searched on a learned potential that was corrected to each member's first method, and were converged in every semilocal one, while any hybrid's values are single points. An adsorption energy is from the clean slab and the free atom, and is negative where the atom binds. Against 26 measured adsorption energies of metal atoms, nearly all on metals, r²SCAN+rVV10's median error is 26% (0.53 eV; always guessing the measured median gives 15%), and it binds too strongly in 21. That misses our mark of 10%."], "members": [{"member": "Co(10-10)", "RPBE": -2.822, "r²SCAN+rVV10": -3.657}, {"member": "Ru(10-10)", "note": "Its own record lists a doubt.", "PBEsol": -3.969, "r²SCAN+rVV10": -3.99, "RPBE": -3.049}], "agreement": {"margin": 0.02, "all methods": {"on_each_member's_sign": {"agree": 2, "disagree": 0}, "on_each_pair's_order": {"agree": 1, "disagree": 0}}, "r²SCAN+rVV10 against RPBE": {"on_each_member's_sign": {"agree": 2, "disagree": 0}, "on_each_pair's_order": {"agree": 1, "disagree": 0}, "mean_difference": -0.888, "mean_absolute_difference_as_percent_of_the_mean_size": 30.3, "mean_absolute_difference_in_changes_between_members_as_percent_of_their_mean_size": 46.7}}}]}